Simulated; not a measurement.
{"formula": "Sr2AgZn4Ga3", "space_group": "P-4m2", "property": "Bader charges", "method": {"name": "r²SCAN, with Bader's analysis of the density", "program": "our DFT code", "known_error": "In our tests on over 100 crystals, our DFT code's and VASP's mean charges of an element differed by 0.01 e in the median, and by about 0.3 e at most, in perchlorates, where our DFT code's match a calculation with all the electrons."}, "notes": ["Sites are numbered by element in the order of the structure's list, and are given only where an element's atoms differ by 0.05 e or more.", "A Bader charge is not an oxidation state: in a salt it's usually smaller, and in an alloy it also counts how the atoms share the space.", "Our own script averages the atoms' charges, and gives any maximum of the density on a bond between two like atoms of a non-metal or metalloid to those atoms.", "Electrons between the atoms, as in an electride, count as an atom's unless the density has a maximum there."], "values": {"mean_charges_e": {"Sr": 1.38, "Ag": -0.5, "Zn": -0.21, "Ga": -0.47}, "charges_of_unlike_sites_e": {"Zn1": -0.19, "Zn2": -0.18, "Zn3": -0.25, "Ga1": -0.32, "Ga2": -0.54}, "mean_basin_volumes_Å3": {"Sr": 19.3, "Ag": 22.9, "Zn": 19.1, "Ga": 22.5}}, "structure": {"cell": {"a": 4.414, "c": 10.536}, "sites": [["Sr", "2g", 0, 0.5, 0.2525], ["Ag", "1a", 0, 0, 0], ["Zn", "1c", 0.5, 0.5, 0.5], ["Zn", "1d", 0, 0, 0.5], ["Zn", "2g", 0, 0.5, 0.8699], ["Ga", "1b", 0.5, 0.5, 0], ["Ga", "2g", 0, 0.5, 0.6298]], "relaxed_in": "r²SCAN", "starting_structure": "a calculated one from the Alexandria database"}, "ground_state": {"method": "r²SCAN", "program": "our DFT code", "energy_above_hull_meV_per_atom": 32, "magnetic_order": "none"}, "run_times": {"this_property": ["Our DFT code, r²SCAN single point with Bader charges (10 atoms, 432 k-points): 46 s on 4 vCPUs (AMD EPYC)."]}}